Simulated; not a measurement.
{"formula": "CaMg9Ag3", "space_group": "C2/m", "property": "Bader charges", "method": {"name": "r²SCAN, with Bader's analysis of the density", "program": "our DFT code", "known_error": "In our tests on over 100 crystals, our DFT code's and VASP's mean charges of an element differed by 0.01 e in the median, and by about 0.3 e at most, in perchlorates, where our DFT code's match a calculation with all the electrons."}, "notes": ["Sites are numbered by element in the order of the structure's list, and are given only where an element's atoms differ by 0.05 e or more.", "A Bader charge is not an oxidation state: in a salt it's usually smaller, and in an alloy it also counts how the atoms share the space.", "Our own script averages the atoms' charges, and gives any maximum of the density on a bond between two like atoms of a non-metal or metalloid to those atoms.", "Electrons between the atoms, as in an electride, count as an atom's unless the density has a maximum there."], "structure": {"cell": {"a": 5.663, "b": 14.184, "c": 7.511, "beta": 110.72}, "sites": [["Ca", "2a", 0, 0, 0], ["Mg", "2c", 0, 0, 0.5], ["Mg", "8j", 0.0973, 0.39, 0.2135], ["Mg", "8j", 0.1677, 0.1773, 0.3402], ["Ag", "2d", 0, 0.5, 0.5], ["Ag", "4e", 0.25, 0.25, 0]], "relaxed_in": "r²SCAN", "starting_structure": "a calculated one from the Alexandria database"}, "values": {"mean_charges_e": {"Ca": 1.33, "Mg": 0.99, "Ag": -3.41}, "charges_of_unlike_sites_e": {"Mg1": 0.76, "Mg2": 1.08, "Mg3": 0.96, "Ag1": -4.94, "Ag2": -2.65}, "mean_basin_volumes_Å3": {"Ca": 16.8, "Mg": 12.7, "Ag": 50.4}}, "ground_state": {"method": "r²SCAN", "program": "our DFT code", "energy_above_hull_meV_per_atom": 16, "magnetic_order": "none"}, "run_times": {"this_property": ["Our DFT code, r²SCAN single point with Bader charges (13 atoms, 375 k-points): 30 s on 16 vCPUs (AMD EPYC)."]}}